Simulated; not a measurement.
{"formula": "HfZrCu6", "space_group": "Pmm2", "property": "Bader charges", "method": {"name": "r²SCAN, with Bader's analysis of the density", "program": "our DFT code", "known_error": "In our tests on over 100 crystals, our DFT code's and VASP's mean charges of an element differed by 0.01 e in the median, and by about 0.3 e at most, in perchlorates, where our DFT code's match a calculation with all the electrons."}, "notes": ["Sites are numbered by element in the order of the structure's list, and are given only where an element's atoms differ by 0.05 e or more.", "A Bader charge is not an oxidation state: in a salt it's usually smaller, and in an alloy it also counts how the atoms share the space.", "Our own script averages the atoms' charges, and gives any maximum of the density on a bond between two like atoms of a non-metal or metalloid to those atoms.", "Electrons between the atoms, as in an electride, count as an atom's unless the density has a maximum there.", "The values leave out spin–orbit coupling."], "structure": {"cell": {"a": 4.408, "b": 5.631, "c": 4.523}, "sites": [["Hf", "1a", 0, 0, 0], ["Zr", "1d", 0.5, 0.5, 0.3114], ["Cu", "1b", 0, 0.5, 0.9563], ["Cu", "1c", 0.5, 0, 0.348], ["Cu", "2g", 0, 0.2537, 0.4956], ["Cu", "2h", 0.5, 0.2384, 0.8163]], "relaxed_in": "r²SCAN", "starting_structure": "a calculated one from the Open Quantum Materials Database"}, "values": {"mean_charges_e": {"Hf": 1.61, "Zr": 1.59, "Cu": -0.53}, "charges_of_unlike_sites_e": {"Cu1": -0.5, "Cu2": -0.49, "Cu3": -0.56, "Cu4": -0.55}, "mean_basin_volumes_Å3": {"Hf": 13.2, "Zr": 13.3, "Cu": 14.3}}, "ground_state": {"method": "r²SCAN", "program": "our DFT code", "energy_above_hull_meV_per_atom": 42, "magnetic_order": "none"}, "run_times": {"this_property": ["Our DFT code, r²SCAN single point with Bader charges (8 atoms, 768 k-points): 74 s on 4 vCPUs (AMD EPYC)."]}}